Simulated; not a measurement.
{"formula": "Ba3SrMg2Te2O12", "space_group": "R3m", "property": "effective masses", "method": {"name": "r²SCAN without spin–orbit coupling or phonons, as the bare bands' conductivity masses, averaged over each edge's carriers at 300 K", "program": "The DFT code and BoltzTraP2 26.3.1", "known_error": "In our tests against HSE06 with spin–orbit coupling, r²SCAN's mean masses were 8% off for the electrons of 12 semiconductors and 13% off for the holes of nine, which were mostly too light."}, "notes": ["A carrier's mass is the harmonic mean over directions.", "The distance to the next band is the least at one k-point, among the states within 0.1 eV of the edge.", "The calculated cell is nearly 2 copies of a smaller one. That folds the bands, so the next band can be the same one, brought from another wavevector.", "The remaining notes are on the crystal's structure and ground state.", "The gap in r²SCAN is typically 20 to 30% too narrow, by our tests."], "values": {"electron_mass_mₑ": 0.39, "electron_density_of_states_mass_mₑ": 0.38, "effective_density_of_conduction_states_at_300_K_per_cm3": 5.9e+18, "distance_to_the_next_conduction_band_eV": 1.5, "hole_mass_mₑ": 2.1, "hole_masses_by_direction_mₑ": {"in the ab plane": 2.1, "along c": 2.1}, "hole_density_of_states_mass_mₑ": 5.8, "effective_density_of_valence_states_at_300_K_per_cm3": 3.5e+20, "distance_to_the_next_valence_band_eV": 0.01}, "structure": {"cell": {"a": 5.719, "c": 27.992}, "sites": [["Ba", "3a", 0, 0, 0], ["Ba", "3a", 0, 0, 0.2495], ["Ba", "3a", 0, 0, 0.4992], ["Sr", "3a", 0, 0, 0.7498], ["Mg", "3a", 0, 0, 0.1242], ["Mg", "3a", 0, 0, 0.6251], ["Te", "3a", 0, 0, 0.3753], ["Te", "3a", 0, 0, 0.8739], ["O", "9b", 0.1579, 0.8421, 0.8335], ["O", "9b", 0.1608, 0.8392, 0.336], ["O", "9b", 0.1739, 0.8261, 0.0815], ["O", "9b", 0.1741, 0.8259, 0.5807]], "relaxed_in": "r²SCAN", "starting_structure": "a calculated one from the Materials Project"}, "ground_state": {"method": "r²SCAN", "program": "dft", "energy_above_hull_meV_per_atom": 5, "magnetic_order": "none"}, "run_times": {"this_property": ["r²SCAN single point with band energies, 2 runs (20 atoms, 32 k-points): 28 s (bands at 22 k-points) and 30 s (bands at 28 k-points) on 4 vCPUs (AMD EPYC).", "r²SCAN single point with band energies, 4 runs (20 atoms, 32 k-points): from 30 s (bands at 164 k-points) to 44 s (bands at 320 k-points) on 16 vCPUs (AMD EPYC), summing to 2.3 min.", "BoltzTraP2, band interpolation and Boltzmann transport (20 atoms, 7 bands, 451 irreducible k-points): 22 s on 4 vCPUs (AMD EPYC).", "Together these used 42 vCPU-minutes."]}}